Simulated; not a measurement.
{"formula": "ThRhGa", "space_group": "P-62m", "property": "optical response and colour of a metal", "method": {"name": "r²SCAN", "program": "dft", "known_error": "In our tests on 21 metals, its reflectance near 633 nm missed the measured one by 4 percentage points in the median, but by 19 to 28 in copper, TiN and AuAl₂, and in an earlier test by 38 in VN."}, "notes": ["The spectrum is that of independent particles, without local fields or spin–orbit coupling. The free electrons' damping isn't calculated, but taken as 0.1 eV. The transitions between bands are smeared by 0.1 eV, and their lifetimes, which would smooth peaks and dips, are left out.", "A reflectance is a flat surface's at normal incidence, and the colour is that of its mirror reflection in daylight. They and ε are means over polarisations. The film is free-standing and has that mean ε, and the sunlight is AM1.5G. The sphere is far smaller than the wavelength, and a value for a range is a mean over photon energy.", "The lowest plasmon is taken as the first energy at which ε₁ rises through zero with an ε₂ under 2, or under 5 if that zero is sharp. The strongest peak of energy loss can lie far higher. Over 8 eV ε₁ often grazes zero, so the plasmon can be many eV wide, and another zero could have counted. Its energy hasn't been tested against measurement."], "structure": {"cell": {"a": 7.183, "c": 4.092}, "sites": [["Th", "3f", 0.4154, 0, 0], ["Rh", "1a", 0, 0, 0], ["Rh", "2d", "1/3", "2/3", 0.5], ["Ga", "3g", 0.7664, 0, 0.5]], "relaxed_in": "r²SCAN", "starting_structure": "a calculated one from the Materials Project"}, "values": {"unscreened_plasma_energy_of_free_electrons_eV": 3.33, "least_unscreened_plasma_energy_over_polarisations_eV": 3.03, "polarisation_of_plasmon_and_onset": "along c", "lowest_plasmon_eV": 14.67, "interband_onset_eV": null, "reflectance_percent": {"450 nm": 49, "550 nm": 50, "633 nm": 53, "650 nm": 54}, "permittivity_at_633_nm": {"ε1": 0.27, "ε2": 20}, "interband_ε2": {"0.5 eV": 78, "0.75 eV": 54, "1 eV": 38, "1.25 eV": 29, "1.5 eV": 27, "2 eV": 19, "3 eV": 16, "5 eV": 12}, "colour_CIELAB": {"L*": 77, "a*": 2, "b*": 2, "C*": 3}, "sunlight_absorbed_by_an_opaque_piece_percent": 43, "daylight_through_a_10_nm_film_percent": 25, "width_of_hyperbolic_range_eV": 0.0, "absorption_of_a_small_sphere_in_water_um2_per_um3": {"400 to 700 nm": 14, "700 to 1350 nm": 5.0}, "mean_interband_ε2_from_800_to_2500_nm": 42}, "ground_state": {"method": "r²SCAN", "program": "dft", "energy_above_hull_meV_per_atom": 0, "magnetic_order": "none"}, "notes_on_the_results": {"notes": ["The free electrons' plasma energy is 3.33 eV (3.0 across c and 3.9 along c). The plasmon is given for light polarised along c, where the crystal conducts best. That polarisation's ε₁ first rises through zero at 1.44 eV, but with an ε₂ of 19 that is too damped to count as a plasmon. The lowest zero that is sharp, or has little loss, is the plasmon at 14.67 eV.", "For light polarised along c, the ε₂ of the transitions between bands is already over 1 at 0.3 eV, the lowest energy that is looked at, so no onset is given. A clear window, in which it stays under 1 just above the plasmon, is looked for only where the plasmon lies under 5 eV.", "The absorption of a small sphere of it in water has no strong, clear peak between 0.5 and 5 eV, but rises to 44 μm² per μm³ by 5 eV. The sphere's plasmon needs ε₁ near −3.5 and a small ε₂.", "From 4.32 eV to 4.71 eV, ε₁ is negative for one polarisation and positive for another, and that is the widest of several such stretches. But to count as hyperbolic it has to be larger in size than ε₂ in both, and no such range is 0.05 eV wide. Within that stretch it comes nearest at 4.61 eV, where ε is −2.0 + 15i across c and 2.2 + 15i along c."]}, "run_times": {"this_property": ["r²SCAN single point with independent-particle optics (9 atoms, 396 k-points, 104 empty bands): 31 min on 4 vCPUs (AMD EPYC)."]}}